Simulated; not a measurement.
{"formula": "ZnSnP2", "space_group": "I-42d", "property": "the electronic and static permittivities, Born charges and optical vibrations at Γ", "method": {"name": "the dielectric response, starting from the crystal as relaxed in r²SCAN", "program": "our DFT code", "run_in": "r²SCAN", "as_run": ["Our DFT code calculated the response to a field and the vibrations at Γ by perturbation theory in r²SCAN, for the relaxed crystal. The k-mesh may be coarse for the vibrations. It wasn't refined further, since a small error in their forces would change the static permittivity by under 4%."], "by_quantity": ["birefringence: r²SCAN, of the electrons alone, at long wavelengths; in size", "refractive index: r²SCAN, of the electrons alone, at long wavelengths"], "in_general": "Perturbation theory gives the electronic permittivity and, except in most magnets, the Born charges. Where it can't take the ground state's functional, another stands in. Harmonic vibrations give the ions' part. Against measurements, r²SCAN's electronic permittivity was typically 5% off (HSE06's 2%), at worst 31% high or 66% low, and the top frequency 3%. Across 120 crystals, r²SCAN's static permittivity was typically 4% off below 20, and 21% above. Our DFT code gives the electrons' response and force constants. A repeat uses VASP. Our own scripts take slopes where runs give only forces or Berry phases, impose symmetry and sum rules, find the modes, and apply Gonze and Lee's formulas.", "caveats": ["In our tests r²SCAN's ε∞ was 7% above measurement in GaAs, but 29% in Cu₂O, whose band edge has d states."]}, "notes": ["Our DFT code calculated the response to a field and the vibrations at Γ by perturbation theory in r²SCAN, for the relaxed crystal. The k-mesh may be coarse for the vibrations. It wasn't refined further, since a small error in their forces would change the static permittivity by under 4%."], "caution": "Some of these results are doubtful; see the notes after them.", "values": {"electronic_permittivity": 10.56, "static_permittivity": 12.8, "refractive_index": 3.25, "birefringence": 0.004, "lowest_optical_vibration_at_Γ_in_cm⁻¹": 86, "highest_vibration_at_Γ_without_the_longitudinal_shift_in_cm⁻¹": 356, "highest_vibration_at_Γ_with_the_longitudinal_shift_in_cm⁻¹": 360}, "structure": {"cell": {"a": 5.651, "c": 11.324}, "sites": [["Zn", "4a", 0, 0, 0], ["Sn", "4b", 0, 0, 0.5], ["P", "8d", 0.2283, 0.25, 0.125]], "relaxed_in": "r²SCAN", "starting_structure": "a calculated one from the Materials Project"}, "notes_on_the_results": {"notes": ["Electronic permittivity ε∞, with the ions held: 10.55 in the plane of a and b and 10.58 along c, with a mean of 10.56. Well below the gap and above the vibrations, the mean gives a refractive index of 3.250, and the birefringence is 0.004, with the higher index for a field along c. In r²SCAN, whose gaps are usually too narrow, the least direct gap is only 1.25 eV, so the index and the figures that follow from it may be too large. In our tests r²SCAN's ε∞ was 7% above measurement in GaAs, but 29% in Cu₂O, whose band edge has d states.", "Born charges in e, as means over directions: Zn +1.73, Sn +2.58, P −2.15.", "Static permittivity, with the ions free and the cell held: 12.7 in the plane of a and b and 13.0 along c, with a mean of 12.8. Of the 2.25 that the ions add to the mean, 0.81 comes from the vibration at 310 cm⁻¹ (kinetic energy 78% P and 18% Zn), 0.73 from that at 314 cm⁻¹ (73% P and 18% Zn) and 0.45 from that at 324 cm⁻¹ (81% P and 14% Sn). The polar vibrations' mean frequency, weighted by what each adds and taken over inverse squares, is 317 cm⁻¹. That leaves out those under 310 cm⁻¹, which together add only 0.09.", "Optical vibrations at Γ, without the longitudinal shift, in cm⁻¹: 86* (×2), 102*, 106, 118* (×2), 174* (×2), 202, 302, 305, 310* (×2), 314*, 324* (×2), 335* (×2), 337, 353, 356*. Those marked * are infrared-active. The lowest one's kinetic energy is 48% Sn, 36% Zn and 16% P, and the highest one's 89% P. With the field that a long polar wave brings, the highest frequency in any direction is 360 cm⁻¹, and that vibration's kinetic energy is 86% P and 14% Sn."], "on_the_method": {"caveats": ["In r²SCAN, whose gaps are usually too narrow, the least direct gap is only 1.25 eV, so the index and the figures that follow from it may be too large."]}}, "run_times": {"this_calculation": ["Our DFT code, r²SCAN DFPT Γ-point phonons, permittivity and Born charges with their ground state (8 atoms, 147 k-points, 256-point k-mesh for the field's response in a reduced basis): 2.8 min on 16 vCPUs (AMD EPYC).", "Our DFT code, r²SCAN DFPT permittivity and Born charges with their ground state (8 atoms, 600 k-points, 1,152-point non-uniform k-mesh for the field's response in a reduced basis): 11 min on 16 vCPUs (Intel Xeon).", "Together these used 3.8 vCPU-hours."]}}